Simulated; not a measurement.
{"formula": "CsBeAuS2", "space_group": "Cmme", "property": "Mössbauer parameters", "of": {"nucleus": "197Au"}, "method": {"name": "r²SCAN+rVV10", "program": "dft", "known_error": "Those of linear gold(I) were 11 to 38% too small, and those of square-planar gold(III) up to 1.9 mm/s off, most of all where the measured one is near zero."}, "notes": ["Spin–orbit coupling is left out, which can move the gradients at and beside Au. In our tests it moved some heavy elements' by next to nothing, and Bi's in Bi₂Se₃ by over half.", "Where the asymmetry is near 1, the signs and Vzz's axis say little.", "The remaining notes are on the crystal's structure and ground state.", "The gap in r²SCAN+rVV10 is typically 20 to 30% too narrow, by our tests.", "With spin–orbit coupling a gap in r²SCAN+rVV10 is usually too narrow, so it needn't be nearer the real one than the gap without."], "values": {"sites": {"Au": {"isomer_shift_mm_per_s": null, "quadrupole_splitting_mm_per_s": -5.24, "Vzz_1e21_V_per_m2": -43.6, "asymmetry": 0.92, "Vzz_axis": "towards a neighbouring S"}}}, "structure": {"cell": {"a": 5.69, "b": 12.946, "c": 6.42}, "sites": [["Cs", "4g", 0, 0.25, 0.2621], ["Be", "4a", 0.25, 0, 0], ["Au", "4d", 0, 0, 0.5], ["S", "8m", 0, 0.0868, 0.8207]], "relaxed_in": "r²SCAN+rVV10", "starting_structure": "a calculated one, made by putting other elements into a structure from the Materials Project or the Crystallography Open Database and relaxing it with the learned potential PET-OMat"}, "ground_state": {"method": "r²SCAN+rVV10", "program": "dft", "energy_above_hull_meV_per_atom": 10, "magnetic_order": "none"}, "notes_on_the_results": {"notes": ["The parameters are for atoms at rest. Velocities are for the γ ray of 77.3 keV. The splitting has the sign of eQVzz, for the ground level's tabulated quadrupole moment Q of +547 mb (Stone, IAEA, INDC(NDS)-0833, 2021).", "At Au the isomer shift comes out as +2.19 mm/s.", "By Löwdin's projections in the DFT code, Au's d orbitals hold 9.66 electrons, and dxy + dx²−y² − (dxz + dyz)/2 − dz² is +0.21, with z along the axis of Vzz. These counts move charge from anions to cations, so they compare only between sites with like neighbours, and to about 0.03 electron. A positive imbalance makes Vzz more positive, but uneven p orbitals, which aren't counted, often outweigh it.", "The isomer shift is against a source in Pt, from the density at the nucleus by a straight line that is fitted to the measured shifts of 12 sites. It misses those by nearly a fifth of their range, so the shift isn't given as a value."]}, "run_times": {"this_property": ["r²SCAN+rVV10 single point with electric field gradients (10 atoms, 160 k-points): 14 s on 4 vCPUs (Intel Xeon).", "r²SCAN+rVV10 single point (10 atoms, 160 k-points): 30 s on 4 vCPUs (Intel Xeon).", "Together these used 2.9 vCPU-minutes."]}}